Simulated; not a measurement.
{"formula": "Ca3PdPt8", "space_group": "R3m", "property": "orbital make-up of the electronic states", "method": {"name": "r²SCAN, with Löwdin's projections of the states", "program": "our DFT code", "known_error": "In our tests on 61 crystals, our DFT code and VASP agreed within 0.05 eV on a centre and 1 point on a share nine times in ten, but another choice of orbitals often changes a share by 10 to 60% of itself, and typically moves a centre by 0.1 eV, or by 0.3 for an early metal's d and 0.7 for a metal's p."}, "notes": ["Our DFT code projects the states on free atoms' orbitals, made orthogonal by Löwdin's method, and our own script averages over energy, so counts and shares are approximate.", "A shell's centre is the mean energy of the middle 80% of its filled states, over all its element's atoms, and its marks are the means around their 10% and 90% points. Its count includes its share of the bonds, so a formally empty shell has one too.", "Energies are from the Fermi level, and states are counted down to −12 eV. A shell may have gaps between its marks, so its centre is a mean and needn't be a level. Weight in a distant band can pull a mark far out, and the centre too.", "Densities of states are of both spins, and are converged to about 5%, except beside narrow peaks and in dips. Those at the Fermi level are averaged over about 0.1 eV, so beside a steep edge they take in its tail.", "The rest of the states lies in shells that aren't named, such as most elements' outer s, or in no orbital, as between the atoms. Most metals' empty p shells aren't projected on, so their neighbours' counts and shares take in part of that weight.", "The empty d shell of Ca is projected on for the shares, and not for the counts.", "The d shell of Ca is wide enough to take in part of the neighbours' states, so its weight at the Fermi level can be too high.", "These states are calculated without spin–orbit coupling, which would split Pt 5d."], "values": {"filled_shells": {"Pd 4d": {"electrons_per_atom": 9.6, "centre_eV": -1.63, "lower_mark_eV": -3.6, "upper_mark_eV": -0.7}, "Pt 5d": {"electrons_per_atom": 9.1, "centre_eV": -3.32, "lower_mark_eV": -5.5, "upper_mark_eV": -1.1}}, "states_at_the_fermi_level_per_eV_per_atom": 0.42, "mean_states_per_eV_per_atom_in_ranges_from_the_fermi_level": {"−1.5 to 0 eV": 1.01, "−0.3 to 0 eV": 0.37, "0 to 0.3 eV": 0.54, "0 to 1.5 eV": 0.42}, "shares_at_the_fermi_level_percent": {"Pt 5d": 68, "Ca 3d": 6, "Pd 4d": 6, "the rest": 20}, "states_at_the_fermi_level_per_eV_per_atom_of_its_element": {"Ca 3d": 0.11, "Pd 4d": 0.28, "Pt 5d": 0.43}}, "structure": {"cell": {"a": 5.355, "c": 26.201}, "sites": [["Ca", "3a", 0, 0, 0], ["Ca", "3a", 0, 0, 0.1298], ["Ca", "3a", 0, 0, 0.5138], ["Pd", "3a", 0, 0, 0.6375], ["Pt", "3a", 0, 0, 0.3175], ["Pt", "3a", 0, 0, 0.8178], ["Pt", "9b", 0.1666, 0.8334, 0.4008], ["Pt", "9b", 0.1671, 0.8329, 0.9013]], "relaxed_in": "r²SCAN", "starting_structure": "a calculated one from the Alexandria database"}, "ground_state": {"method": "r²SCAN", "program": "our DFT code", "energy_above_hull_meV_per_atom": 12, "magnetic_order": "none"}, "notes_on_the_results": {"notes": ["Within 1.5 eV of the Fermi level the density of states, per eV and atom and averaged over about 0.1 eV, is highest (1.76) at −1.30 eV. Within 1.5 eV of the Fermi level it is lowest (0.22) at +1.15 eV."]}, "run_times": {"this_property": ["Our DFT code, r²SCAN single point with density of states, 2 runs (12 atoms, 8×8×8 k-mesh, 15×15×15 k-mesh for the density of states): 82 to 87 s each on 16 vCPUs (AMD EPYC).", "Of these, the runs added for the analysis of the shells (methods run: r²SCAN) used 22 vCPU-minutes.", "Of these, the runs added for the analysis of the Fermi level (methods run: r²SCAN) used 23 vCPU-minutes.", "A calculation may also rest on runs that weren't added for it."]}}